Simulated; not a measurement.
{"material": "amorphous SiO₂/largely crystalline HfO₂ with an oxide layer of 75% Rb and 25% Mg", "family": "dipole layers between amorphous silica and largely crystalline hafnia", "design": {"dopant": "Rb", "codopant": "Mg", "share": 25}, "added_cations_1e14_per_cm2": {"Mg": 1.81, "Rb": 5.44}, "method": "Learned potentials made this structure. NEP89 quenched the two films, and PET-MAD relaxed them, and then, with every mass set to 25 u, melted the middle of the stack at 5000 K, held it at 3200 K for 4.5 ps, cooled it to 1400 K in 9 ps and then to 100 K, and relaxed it. r²SCAN at 500 eV (PAW, Γ point, dipole correction) then relaxed it for up to 12 steps, towards 0.12 eV/Å. Atoms tagged 0 stayed where the potentials put them, and those tagged 2 moved as one body. The undoped stacks' and crystalline oxides' values were calculated beforehand in the DFT code, with the same PAW files. A threshold shift is the vacuum step of a blank, which is the same stack with a layer of HfO₂, less this stack's.", "check_against_measurements": "This method missed its check: for six elements, differences between mean shifts were 0.32 V off, where 0.25 was allowed and predicting no change gives 0.44. That supports a large change's direction, and not its size. The other quantities are unchecked. No measured shift was compared for Rb.", "limits": "There is no silicon channel, gate metal or fixed charge, and the layer was put at the interface by hand. The potentials have no explicit long-range electrostatics. PET-MAD's energies favour large dipoles more than r²SCAN's do, so it probably exaggerates differences between layers. The slab's free faces can set its gap. The melt's height is fixed by an assumed volume for each oxide, which the added thickness mostly repeats.", "note": "This is one small glass. Its step scatters from glass to glass by 0.6 to 1.2 V, depending on the layer, so only the mean of many is a prediction. A state's shares are as the DFT code divides it among the atoms, and another division would give other shares.", "zero_of_the_shifts": "The blank only adds HfO₂ to HfO₂, which should shift nothing, yet its vacuum step lies 0.26 ± 0.05 V from that of the stack with no layer, for an unknown cause. So the zero of these shifts is unsure by about that much, and those from the blank were mostly more negative than the measured ones.", "threshold_shift_of_all_cells_V": {"mean": -1.719, "standard_error": 0.12, "cells": 122, "mean_from_the_stack_with_no_layer": -1.463}, "r2SCAN": {"vacuum_step_hafnia_less_silica_eV": -0.553, "slab_gap_eV": 3.827, "highest_filled_state_shares": {"O": 0.94, "Si": 0.04, "Hf": 0.0, "Mg": 0.02, "Rb": 0.0}, "lowest_empty_state_shares": {"O": 0.57, "Si": 0.17, "Hf": 0.1, "Mg": 0.01, "Rb": 0.15}, "threshold_shift_V": -0.423, "largest_force_left_eV_per_angstrom": 0.375, "dopants": {"Mg": {"effective_coordination_number": 4.83, "oxygen_bond_angstrom": 2.001, "share_of_its_oxygens_on_Si": 0.5, "share_of_its_oxygens_on_Hf": 0.5}, "Rb": {"effective_coordination_number": 5.84, "oxygen_bond_angstrom": 2.969, "share_of_its_oxygens_on_Si": 0.72, "share_of_its_oxygens_on_Hf": 0.45}}, "Si_O_Si_bridges": 44, "oxygens_on_one_Si": 9, "O_O_bonds": 0}, "structure_from_the_learned_potentials": {"cell_angstrom": [10.5, 10.5, 29.0], "elements": "O O O O O O Si O Si Si Si O O O O O Si Si Si O O O O O O Si Si Si O O O Si O O O O Si O O O O Si O O O O Si Si O O Si Si O O Si O O O O O Si Si Si Si O O O Si O O O Si O O Hf O O Hf O Hf O O O Hf O Hf O O O O Hf O Hf Hf Hf Hf O O O O O O Hf O O O Hf O Hf O O O O Hf O O Hf Hf O O O Hf O O Hf O Hf O O O Hf Hf O O O Hf Hf O O O O Hf O O O O Mg Mg O Rb Rb Rb Rb O O Rb Rb", "tags": "1011100110110100010100100110001000010111100100001000111100111110010101012111221222212211122121112112112221111211222212122112211221112212211122211111111111111", "positions_angstrom": [[7.732, 2.659, 9.655], [5.072, 6.774, 6.425], [7.529, 5.575, 9.374], [7.968, 4.235, 11.513], [0.208, 8.547, 16.654], [7.881, 7.636, 6.088], [1.552, 8.604, 6.43], [5.37, 6.702, 10.11], [4.511, 5.326, 9.678], [4.148, 9.952, 6.263], [9.098, 9.407, 10.634], [1.978, 4.318, 12.918], [2.979, 3.093, 6.332], [0.11, 1.656, 16.554], [3.766, 5.393, 8.155], [9.77, 1.144, 8.52], [4.413, 2.364, 6.564], [3.165, 0.519, 11.948], [8.202, 1.289, 8.923], [3.34, 5.148, 10.763], [1.189, 4.68, 7.914], [5.832, 3.13, 6.256], [4.353, 0.464, 13.04], [2.469, 7.542, 7.295], [9.342, 5.638, 5.367], [0.87, 8.898, 15.227], [2.963, 5.495, 12.336], [9.357, 4.074, 5.813], [6.7, 7.83, 8.279], [0.802, 9.751, 7.294], [0.985, 6.567, 9.893], [0.252, 5.694, 8.775], [4.373, 0.968, 5.715], [9.897, 6.681, 7.775], [2.63, 5.498, 5.832], [10.377, 3.063, 11.765], [3.447, 0.871, 8.717], [9.102, 10.207, 12.04], [0.119, 9.758, 9.746], [5.559, 4.093, 9.918], [0.409, 10.417, 14.653], [7.42, 2.819, 6.536], [1.883, 1.278, 8.534], [1.984, 6.814, 12.202], [0.444, 3.66, 5.726], [4.423, 2.023, 8.152], [1.805, 4.212, 6.457], [0.62, 0.262, 8.533], [7.897, 8.034, 10.545], [3.784, 10.035, 7.855], [9.432, 7.019, 6.234], [6.34, 7.835, 6.702], [2.144, 9.815, 12.098], [9.893, 4.628, 9.681], [6.962, 7.079, 9.656], [10.19, 8.161, 11.43], [8.34, 2.939, 5.127], [7.462, 1.465, 7.469], [0.616, 2.442, 14.108], [3.706, 0.56, 10.306], [0.532, 6.842, 11.468], [0.982, 1.339, 15.265], [1.223, 2.911, 12.679], [3.541, 6.37, 6.88], [8.438, 3.956, 7.212], [7.973, 10.42, 9.739], [2.795, 9.296, 5.558], [7.186, 4.123, 10.05], [5.598, 9.187, 6.138], [10.115, 5.648, 12.083], [0.24, 7.899, 5.691], [9.588, 4.378, 11.248], [7.841, 3.181, 21.854], [1.384, 1.16, 19.446], [2.488, 6.848, 19.712], [8.924, 4.958, 20.259], [7.84, 10.182, 21.855], [4.002, 1.427, 22.352], [0.83, 3.522, 18.867], [1.337, 6.676, 23.447], [7.885, 1.429, 23.812], [10.369, 6.678, 22.053], [10.368, 3.178, 22.055], [7.607, 3.253, 19.737], [2.632, 4.927, 23.823], [1.337, 3.176, 23.447], [1.363, 8.683, 19.605], [5.222, 1.278, 16.27], [9.033, 1.541, 20.237], [7.884, 4.928, 23.81], [6.592, 3.176, 23.441], [3.869, 1.392, 20.144], [9.254, 4.927, 22.339], [2.485, 3.006, 19.711], [5.21, 8.356, 18.183], [7.674, 10.193, 19.695], [0.191, 1.427, 23.867], [3.73, 3.227, 18.185], [9.273, 10.206, 18.415], [5.445, 1.426, 23.873], [6.329, 4.96, 20.122], [5.152, 8.676, 16.197], [1.338, 10.176, 23.447], [0.19, 4.928, 23.869], [2.591, 6.68, 21.866], [6.216, 6.519, 18.062], [4.998, 4.939, 18.643], [2.478, 8.922, 15.374], [5.216, 1.548, 18.239], [10.367, 10.176, 22.056], [3.646, 10.193, 17.915], [3.875, 8.453, 20.114], [5.115, 10.176, 22.06], [6.591, 6.675, 23.44], [2.632, 1.43, 23.824], [5.444, 8.425, 23.872], [3.948, 10.277, 15.843], [9.255, 1.427, 22.34], [8.874, 3.272, 18.189], [2.59, 3.181, 21.864], [7.842, 6.68, 21.854], [7.604, 6.641, 19.718], [3.725, 6.653, 18.158], [2.632, 8.429, 23.821], [4.004, 8.426, 22.35], [9.023, 8.339, 20.239], [10.192, 8.219, 18.53], [5.444, 4.926, 23.872], [7.884, 8.428, 23.809], [6.204, 3.366, 18.125], [2.694, 10.182, 19.723], [10.154, 1.733, 18.476], [0.19, 8.425, 23.869], [5.116, 3.176, 22.06], [6.577, 1.492, 19.83], [6.592, 10.175, 23.442], [9.255, 8.426, 22.339], [0.88, 6.384, 18.717], [6.242, 10.187, 18.226], [6.569, 8.379, 19.803], [5.116, 6.676, 22.058], [4.002, 4.926, 22.351], [2.59, 10.183, 21.865], [3.476, 4.94, 20.159], [8.897, 6.682, 18.146], [2.55, 1.266, 15.505], [10.022, 4.952, 18.639], [0.323, 9.51, 12.726], [4.152, 5.711, 13.327], [5.063, 8.255, 13.03], [3.006, 8.348, 9.966], [8.449, 7.004, 15.374], [4.512, 3.01, 14.227], [2.324, 1.945, 12.056], [0.263, 7.967, 14.099], [2.411, 6.106, 15.659], [8.18, 1.565, 13.517]]}, "structure_after_r2SCAN": {"cell_angstrom": [10.5, 10.5, 29.0], "elements": "O O O O O O Si O Si Si Si O O O O O Si Si Si O O O O O O Si Si Si O O O Si O O O O Si O O O O Si O O O O Si Si O O Si Si O O Si O O O O O Si Si Si Si O O O Si O O O Si O O Hf O O Hf O Hf O O O Hf O Hf O O O O Hf O Hf Hf Hf Hf O O O O O O Hf O O O Hf O Hf O O O O Hf O O Hf Hf O O O Hf O O Hf O Hf O O O Hf Hf O O O Hf Hf O O O O Hf O O O O Mg Mg O Rb Rb Rb Rb O O Rb Rb", "tags": "1011100110110100010100100110001000010111100100001000111100111110010101012111221222212211122121112112112221111211222212122112211221112212211122211111111111111", "positions_angstrom": [[7.732, 2.669, 9.63], [5.072, 6.774, 6.425], [7.527, 5.589, 9.377], [8.055, 4.23, 11.505], [0.645, 8.901, 16.47], [7.881, 7.636, 6.088], [1.552, 8.604, 6.43], [5.364, 6.716, 10.093], [4.529, 5.333, 9.668], [4.148, 9.952, 6.263], [9.044, 9.446, 10.666], [2.164, 4.488, 12.936], [2.979, 3.093, 6.332], [0.316, 1.798, 16.328], [3.766, 5.393, 8.155], [9.77, 1.144, 8.52], [4.413, 2.364, 6.564], [3.206, 0.6, 11.895], [8.202, 1.289, 8.923], [3.331, 5.194, 10.719], [1.189, 4.68, 7.914], [5.832, 3.13, 6.256], [4.365, 0.382, 13.065], [2.469, 7.542, 7.295], [9.342, 5.638, 5.367], [1.243, 9.113, 15.007], [3.052, 5.692, 12.27], [9.357, 4.074, 5.813], [6.7, 7.83, 8.279], [0.802, 9.751, 7.294], [0.968, 6.609, 9.87], [0.252, 5.694, 8.775], [4.373, 0.968, 5.715], [9.897, 6.681, 7.775], [2.63, 5.498, 5.832], [10.665, 3.17, 11.588], [3.447, 0.871, 8.717], [8.997, 10.238, 12.082], [0.098, 9.78, 9.763], [5.586, 4.111, 9.971], [0.714, 10.605, 14.438], [7.42, 2.819, 6.536], [1.883, 1.278, 8.534], [2.009, 6.944, 12.123], [0.444, 3.66, 5.726], [4.423, 2.023, 8.152], [1.805, 4.212, 6.457], [0.62, 0.262, 8.533], [7.82, 8.056, 10.586], [3.784, 10.035, 7.855], [9.432, 7.019, 6.234], [6.34, 7.835, 6.702], [2.083, 10.01, 11.96], [9.866, 4.66, 9.657], [6.949, 7.083, 9.657], [10.13, 8.19, 11.436], [8.34, 2.939, 5.127], [7.462, 1.465, 7.469], [0.764, 2.63, 13.984], [3.793, 0.596, 10.297], [0.532, 6.903, 11.446], [1.246, 1.532, 15.074], [1.433, 3.086, 12.598], [3.541, 6.37, 6.88], [8.438, 3.956, 7.212], [7.955, 10.41, 9.712], [2.795, 9.296, 5.558], [7.23, 4.13, 10.067], [5.598, 9.187, 6.138], [10.167, 5.675, 12.079], [0.24, 7.899, 5.691], [9.671, 4.387, 11.238], [8.193, 3.57, 21.516], [1.797, 1.539, 19.126], [2.914, 7.244, 19.382], [9.266, 5.331, 19.927], [8.192, 10.571, 21.516], [4.354, 1.816, 22.013], [1.224, 3.89, 18.514], [1.689, 7.065, 23.108], [8.236, 1.818, 23.473], [10.721, 7.067, 21.714], [10.72, 3.567, 21.716], [7.944, 3.622, 19.378], [2.984, 5.316, 23.484], [1.689, 3.565, 23.108], [1.773, 9.065, 19.314], [5.568, 1.597, 15.793], [9.364, 1.924, 19.906], [8.236, 5.317, 23.471], [6.943, 3.564, 23.102], [4.258, 1.785, 19.792], [9.606, 5.316, 22.0], [2.898, 3.387, 19.356], [5.602, 8.796, 17.72], [8.037, 10.57, 19.336], [0.543, 1.815, 23.529], [4.101, 3.602, 17.794], [9.66, 10.559, 18.138], [5.797, 1.814, 23.534], [6.684, 5.337, 19.731], [5.6, 9.087, 15.719], [1.689, 10.564, 23.109], [0.542, 5.317, 23.53], [2.943, 7.069, 21.527], [6.607, 6.895, 17.645], [5.383, 5.322, 18.238], [2.848, 9.138, 15.084], [5.576, 1.872, 17.793], [10.719, 10.565, 21.717], [4.133, 10.517, 17.595], [4.272, 8.838, 19.803], [5.467, 10.565, 21.721], [6.943, 7.064, 23.102], [2.984, 1.819, 23.485], [5.796, 8.814, 23.534], [4.311, 10.59, 15.19], [9.606, 1.816, 22.001], [9.253, 3.64, 17.868], [2.941, 3.57, 21.525], [8.194, 7.069, 21.515], [7.949, 7.029, 19.369], [4.117, 7.069, 17.79], [2.984, 8.818, 23.482], [4.356, 8.815, 22.011], [9.341, 8.716, 19.926], [10.591, 8.582, 18.301], [5.796, 5.315, 23.533], [8.235, 8.817, 23.47], [6.572, 3.726, 17.709], [3.13, 10.556, 19.367], [10.556, 2.115, 18.247], [0.542, 8.814, 23.53], [5.467, 3.565, 21.721], [6.913, 1.849, 19.414], [6.943, 10.564, 23.103], [9.607, 8.815, 22.0], [1.278, 6.744, 18.456], [6.762, 10.589, 17.706], [6.914, 8.786, 19.365], [5.468, 7.064, 21.719], [4.354, 5.315, 22.012], [2.941, 10.571, 21.526], [3.874, 5.32, 19.79], [9.296, 7.045, 17.86], [2.814, 1.512, 15.296], [10.408, 5.325, 18.357], [0.306, 9.66, 12.628], [4.316, 5.998, 13.134], [5.776, 8.294, 12.804], [3.035, 8.376, 9.983], [8.722, 6.958, 15.186], [4.983, 3.292, 13.654], [2.617, 2.132, 12.064], [0.499, 8.14, 14.005], [2.586, 6.254, 15.568], [8.316, 0.744, 15.258]]}, "run_times": ["melt and quench of 2 cells with the learned potential PET-MAD, 64 runs (157 atoms): 2,213 to 6,063 s each on 4 vCPUs (AMD EPYC, Intel Xeon).", "r²SCAN relaxation, 122 runs (157 atoms): 121 to 1,077 s each on 16 vCPUs (AMD EPYC, Intel Xeon).", "HSE06 single point, 4 runs (157 atoms): 434 to 821 s each on 16 vCPUs (AMD EPYC, Intel Xeon)."]}